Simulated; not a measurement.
{"formula": "TaB2", "space_group": "P6/mmm", "property": "plasma frequency and Fermi velocity", "method": {"name": "r²SCAN", "program": "The DFT code and BoltzTraP2 26.3.1", "known_error": "In our tests on 28 metals, its plasma frequencies missed the measured ones by 13% in the median and were mostly too high, most of all in the magnets Fe and FeSn, at 1.7 and 2.6 times the measured."}, "notes": ["BoltzTraP2 interpolated the bands from 528 irreducible k-points. The sums over the Fermi surface are at 300 K, without spin–orbit coupling. The plasma frequency is Drude's, unscreened. All electrons are taken to have one mean free path λ, which isn't calculated. Correlations that make electrons heavier are left out."], "values": {"plasma_frequency_eV": 9.45, "rms_fermi_velocity_1e5_m_per_s": 9.96, "resistivity_times_mean_free_path_1e-16_ohm_m2": 5.75, "lowest_plasma_frequency_eV": 9.35, "highest_plasma_frequency_eV": 9.64, "resistivity_times_mean_free_path_along_best_axis_1e-16_ohm_m2": 5.56, "resistivity_times_mean_free_path_along_worst_axis_1e-16_ohm_m2": 5.85}, "structure": {"cell": {"a": 3.09, "c": 3.306}, "sites": [["Ta", "1a", 0, 0, 0], ["B", "2d", "1/3", "2/3", 0.5]], "relaxed_in": "r²SCAN", "starting_structure": "a measured one from the Crystallography Open Database"}, "ground_state": {"method": "r²SCAN", "program": "dft", "energy_above_hull_meV_per_atom": 64, "magnetic_order": "none"}, "notes_on_the_results": {"notes": ["The plasma frequency is 9.35 eV in the ab plane and 9.64 along c, with a root mean square of 9.45.", "The resistivity times λ is 5.85 × 10⁻¹⁶ Ω m² in the ab plane and 5.56 along c, with a harmonic mean of 5.75."]}, "run_times": {"this_property": ["r²SCAN single point with band energies, 3 runs (3 atoms, 2,028 k-points): from 2 s (bands at 216 k-points) to 3 s (bands at 320 k-points) on 4 vCPUs (AMD EPYC), summing to 8 s.", "BoltzTraP2, band interpolation and Boltzmann transport, 2 runs (3 atoms, 4 bands): 8 s (216 irreducible k-points) and 9 s (528 irreducible k-points) on 4 vCPUs (Intel Xeon).", "Together these used 1.7 vCPU-minutes."]}}